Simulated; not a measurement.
{"formula": "SrBiO2Cl", "space_group": "Cmcm", "property": "dielectric response", "method": {"name": "r²SCAN perturbation theory, at 0 K", "program": "dft", "known_error": "In our tests of r²SCAN on salts of Pb or Bi, without spin–orbit coupling, the static permittivity was typically 17% from the measured one and up to 68% (12 crystals), and no electronic permittivity under 10 was compared with a measurement."}, "notes": ["The indices and the reflectance, at normal incidence, hold well below the gap and above the vibrations, and the polarisability is by Clausius and Mossotti's relation. A single permittivity is a mean over directions, and the single index and the reflectance follow from the mean electronic permittivity. The principal indices are listed lowest first, and the birefringence is their spread.", "Tensors have x along a and y in the plane of a and b, and a Born tensor is that of the atom at its site's listed position, with a row for each direction of the field.", "The listed frequencies are harmonic, at Γ and transverse, with each degenerate set given once. Stability away from Γ wasn't calculated.", "The remaining notes are on the crystal's structure and ground state.", "With spin–orbit coupling a gap in r²SCAN is usually too narrow, so it needn't be nearer the real one than the gap without."], "structure": {"cell": {"a": 5.734, "b": 12.461, "c": 5.612}, "sites": [["Sr", "4c", 0, 0.1096, 0.25], ["Bi", "4c", 0, 0.4182, 0.25], ["O", "8e", 0.267, 0, 0], ["Cl", "4c", 0, 0.7556, 0.25]], "relaxed_in": "r²SCAN", "starting_structure": "a calculated one from the Materials Project"}, "values": {"static_permittivity": 13.9, "electronic_permittivity": 3.88, "ionic_permittivity": 10.0, "refractive_index": 1.97, "principal_refractive_indices": [1.897, 1.941, 2.064], "birefringence": 0.167, "reflectance_below_the_gap": 0.106, "electronic_polarisability_Å3_per_formula_unit": 11.7, "static_permittivity_tensor": [[14.7, 0, 0], [0, 9.58, 0], [0, 0, 17.5]], "electronic_permittivity_tensor": [[3.77, 0, 0], [0, 3.6, 0], [0, 0, 4.26]], "born_charges_e": [{"site": "Sr", "mean": 2.65, "tensor": [[3.07, 0, 0], [0, 2.42, 0], [0, 0, 2.46]]}, {"site": "Bi", "mean": 3.44, "tensor": [[2.98, 0, 0], [0, 2.45, 0], [0, 0, 4.89]]}, {"site": "O", "mean": -2.3, "tensor": [[-2.28, 0, 0], [0, -1.71, 0.33], [0, 1.03, -2.91]]}, {"site": "Cl", "mean": -1.49, "tensor": [[-1.5, 0, 0], [0, -1.44, 0], [0, 0, -1.54]]}], "infrared_active_frequencies_cm-1": [81, 94, 101, 111, 131, 169, 260, 325, 385, 417, 574], "permittivity_that_each_adds": [2.44, 1.85, 0.49, 1.47, 0.21, 0.43, 0.08, 1.98, 0.76, 0.24, 0.07], "other_optical_frequencies_cm-1": [84, 105, 107, 117, 124, 127, 131, 179, 185, 216, 281, 339, 411, 466, 497, 552], "highest_polar_longitudinal_frequency_cm-1": 597}, "ground_state": {"method": "r²SCAN", "program": "dft", "energy_above_hull_meV_per_atom": 0, "magnetic_order": "none"}, "notes_on_the_results": {"notes": ["Of the 10.0 that the ions add to the mean permittivity, 2.44 comes from the vibration at 81 cm⁻¹ (kinetic energy 89% Cl), 1.98 from that at 325 cm⁻¹ (93% O) and 1.85 from that at 94 cm⁻¹ (76% Cl and 21% Bi). The polar vibrations' mean frequency, weighted by what each adds and taken over inverse squares, is 112 cm⁻¹.", "The lowest optical vibration's kinetic energy is 89% Cl, and the highest one's 97% O.", "The structure's symmetry forbids piezoelectricity.", "The remaining notes are on the crystal's structure and ground state.", "Without spin–orbit coupling, a wide gap in r²SCAN of an oxide of Bi is typically within about 10% of the measured edge of absorption."]}, "run_times": {"this_property": ["r²SCAN DFPT Γ-point phonons, permittivity and Born charges with their ground state (10 atoms, 48 k-points, further k-points of its own for the field's response): 24 s on 16 vCPUs (Intel Xeon)."]}}